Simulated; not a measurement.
{"formula": "KIn2PuBr6", "space_group": "R3", "property": "magnetic ground state among collinear orders", "method": {"name": "r²SCAN+U (U = 1 eV on Pu)", "program": "dft", "known_error": "Our tests don't give its error for the magnetic order of a compound of Np or Pu, and it can choose the wrong order, or give one to a crystal that really has none."}, "notes": ["The moments are spins alone, and a site's is that within a sphere whose radius is about 0.4 of its atom's shortest bond.", "The values with spin–orbit coupling rest on a further run, with no atom moved and the spins started along c. All the others leave it out. A small change in an actinide's spin doesn't show that the coupling matters little.", "The moments on plutonium are the spins alone, without the orbital moment, which opposes the spin and is usually as large or larger. The real moments on plutonium, and their order, may be quite different, or they may vanish. With five 5f electrons plutonium's real moment is about 1 μB at most, and with six it is zero, so a larger spin here doesn't mean a larger real moment."], "caution": "Some of these results are doubtful; see the notes after them.", "structure": {"cell": {"a": 8.207, "c": 20.187}, "sites": [["K", "3a", 0, 0, 0], ["In", "3a", 0, 0, 0.2104], ["In", "3a", 0, 0, 0.7192], ["Pu", "3a", 0, 0, 0.5106], ["Br", "9b", 0.0138, 0.7355, 0.6031], ["Br", "9b", 0.069, 0.3395, 0.104]], "relaxed_in": "r²SCAN+U (U = 1 eV on Pu)", "starting_structure": "a calculated one from the Alexandria database"}, "values": {"magnetic_order": "ferromagnetic", "kind_of_order_is_decided_in_this_method": false, "net_moment_μB_per_formula_unit": 5.0, "magnetisation_T": 0.15, "site_moments_μB": {"Pu": 4.81}, "with_spin_orbit": {"sizes_of_spin_moments_μB": {"Pu": 4.64}, "net_spin_moment_μB_per_formula_unit": 4.86}, "without_it_on_the_same_k_points": {"sizes_of_spin_moments_μB": {"Pu": 4.81}, "net_spin_moment_μB_per_formula_unit": 5.0}}, "ground_state": {"method": "r²SCAN+U", "program": "dft", "energy_above_hull_meV_per_atom": 31}, "notes_on_the_results": {"notes": ["The magnetic order is undecided, since the lowest states are too close to rank with confidence. One of them has opposed spins and no net moment, and the values are for another. The spins lie 8.2 Å or more apart and hardly couple, so they would be paramagnetic at all but the lowest temperatures.", "This is the lowest state found from eight collinear starts. With the full k-points, and relaxed only where that promised a gain, the best other state, in which the share of Pu–Pu pairs that are opposed is all at 8.19 Å and none at 8.21 Å, lies within 0.1 meV per Pu of it. The gap depends on the order: in r²SCAN+U and on the same k-points, another state, with opposed spins and no net moment, has a gap that is 0.07 eV wider.", "An order of the f orbitals strains the crystal by up to 0.3% and shifts atoms by up to 0.04 Å, which is averaged out in the structure that is given.", "The electrons with a U may settle in several states, and this is the lowest that a search found in this cell. The orbitals with a U have less symmetry than the starting structure, and the atoms were free to follow. A run that starts from free atoms' orbitals, with high parallel spins, ends instead in another insulating state. That lies 5 meV per atom above the lowest state that a search of the orbitals finds, with both on a starting guess that a learned potential had relaxed and DFT hadn't."]}}